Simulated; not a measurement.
{"formula": "FeCo7", "space_group": "R-3m", "property": "magnetocrystalline anisotropy and orbital moments", "method": {"name": "r²SCAN with spin–orbit coupling, in the projected form, by second variation, summed by tetrahedra", "program": "dft", "known_error": "On 20 ferromagnetic metals in our tests, given their measured structures and orders, it had the measured easy direction for 16 and the anisotropy constant within a factor of two for 10, but another order can reverse its sign. r²SCAN has no unique form for spins that can tilt. On 60 random magnets with small cells, in the DFT code but with smearing, older PAW data and coarser k-meshes, the spin–orbit part in its multicollinear form, which we trust less, differed from the projected form's by a median of 21%, and had the other sign for 6. In the projected form, second variation came within 10% of self-consistent runs for 56 of the 58 of those that had both."}, "notes": ["The anisotropy is for 0 K, and includes the dipolar energy. We haven't tested the orbital moments against measurements.", "An element's sites are numbered as they come in the structure.", "The remaining notes are on the crystal's structure and ground state.", "r²SCAN puts the magnetic metals Cr, Fe and Co too low in energy beside many of their compounds, so one that has been made can seem unstable, most of all where that element is among its competing phases.", "r²SCAN can give a metal moments that are too large, or that the real one lacks, and can choose the wrong order."], "caution": "Some of these results are doubtful; see the notes after them.", "structure": {"cell": {"a": 3.968, "c": 19.472}, "sites": [["Fe", "3a", 0, 0, 0], ["Co", "3b", 0, 0, 0.5], ["Co", "6c", 0, 0, 0.1244], ["Co", "6c", 0, 0, 0.249], ["Co", "6c", 0, 0, 0.3748]], "relaxed_in": "r²SCAN", "starting_structure": "a calculated one from the Alexandria database"}, "values": {"anisotropy_constant_MJ_per_m3": -0.036, "anisotropy_energy_meV_per_magnetic_atom": -0.0025, "easy_plane_at_right_angles_to": "c", "direction_is_clear_of_the_k_point_error": false, "spin_magnetisation_T": 2.14, "orbital_moments_μB": {"spins along c": {"Fe": 0.05, "Co1": 0.066, "Co2": 0.07, "Co3": 0.081, "Co4": 0.066}, "spins along a": {"Fe": 0.05, "Co1": 0.069, "Co2": 0.069, "Co3": 0.081, "Co4": 0.066}}}, "ground_state": {"method": "r²SCAN", "program": "dft", "energy_above_hull_meV_per_atom": 7, "magnetic_order": "ferromagnetic"}, "notes_on_the_results": {"notes": ["Spin–orbit coupling is added to the collinear state by second variation. In r²SCAN the spin moments within atomic spheres are Fe 2.96, Co1 2.02, Co2 2.06, Co3 2.07, Co4 2.00 μB. The magnetic atoms are taken to be those of Fe, Co1, Co2, Co3 and Co4.", "The spins come out lying in the plane at right angles to c. Along c they cost 0.0025 meV per magnetic atom more, so K = −0.0360 MJ/m³, to within about 0.0257 from the k-points and how they are summed. K is too near its error, so which direction is easier isn't settled.", "In meV per magnetic atom, the energy along a less that along c is made of −0.0017 from spin–orbit coupling in second variation with smearing, −0.0006 from removing the smearing and −0.0002 from the dipolar fields between the atoms (without a sample's shape). Half the change in each element's spin–orbit energy is Fe −0.0021, Co +0.0006. That splits what two elements cause together equally between them, and would add up to the first part if second order were exact.", "Orbital moments are means over a site's atoms, projected on orthogonalised (Löwdin) atomic orbitals, in second variation, and positive where parallel to the atom's spin.", "The anisotropy field 2|K|/M would be 0.042 T, but no field, magnetic hardness or energy product is given as a value, since K's sign isn't settled.", "The dipolar part is summed over the spin density of the run without spin–orbit coupling. It leaves out each atom's field on itself, taking an atom to be all the points that lie nearest to it.", "In its projected form, r²SCAN sees the spin density only along the direction that is being tested, so a tilt of the spins away from that direction has no exchange field.", "The finest k-mesh has 4,000 points. The directions' energies are summed on it by tetrahedra, which have no smearing but converge more slowly with the k-mesh. The density, the spin and orbital moments and the elements' shares have a Gaussian smearing of 0.1 eV. The PAW data and the cutoff, of 561 eV, are the defaults of the DFT code."]}, "run_times": {"this_property": ["r²SCAN single point (8 atoms, 500 k-points, spin-polarised): 42 s on 4 vCPUs (Intel Xeon).", "NumPy and SciPy, dipolar sum over the spin density: 6 s on 4 vCPUs (Intel Xeon).", "r²SCAN single point with force-theorem magnetic anisotropy, continued from the converged state (8 atoms, 500 k-points, 4,000-point k-mesh for the non-self-consistent bands, spin-polarised): 7.0 min on 4 vCPUs (Intel Xeon).", "Together these used 31 vCPU-minutes."]}}